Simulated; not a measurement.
{"formula": "K3CdBr5", "space_group": "I4/mcm", "property": "orbital make-up of the electronic states", "method": {"name": "r²SCAN+rVV10, with Löwdin's projections of the states", "program": "our DFT code", "known_error": "In our tests on 61 crystals, our DFT code and VASP agreed within 0.05 eV on a centre and 1 point on a share nine times in ten, but another choice of orbitals often changes a share by 10 to 60% of itself, and typically moves a centre by 0.1 eV, or by 0.3 for an early metal's d and 0.7 for a metal's p."}, "notes": ["Our DFT code projects the states on free atoms' orbitals, made orthogonal by Löwdin's method, and our own script averages over energy, so counts and shares are approximate.", "A shell's centre is the mean energy of the middle 80% of its filled states, over all its element's atoms, and its marks are the means around their 10% and 90% points. Its count includes its share of the bonds, so a formally empty shell has one too.", "In our tests against measurement (in arXiv:1505.05245 and arXiv:2007.11150), r²SCAN put the d states of Zn and Cd 1.6 to 3.2 eV too high.", "Energies are from the valence-band top, and states are counted down to −17 eV. A shell may have gaps between its marks, so its centre is a mean and needn't be a level. Weight in a distant band can pull a mark far out, and the centre too.", "The shares of the highest filled and the lowest empty state are means over any states that are degenerate with them. Those within 0.3 eV can differ, since a flatter band nearby can outweigh that state.", "These states are calculated without spin–orbit coupling, which would split Br 4p.", "The remaining notes are on the crystal's structure and ground state.", "The gap of a halide in r²SCAN+rVV10 is typically 25 to 35% too narrow, by our tests."], "caution": "Some of these results are doubtful; see the notes after them.", "values": {"filled_shells": {"K 3p": {"electrons_per_atom": 6.0, "centre_eV": -12.57, "lower_mark_eV": -12.8, "upper_mark_eV": -12.3}, "Cd 4d": {"electrons_per_atom": 10.0, "centre_eV": -7.75, "lower_mark_eV": -7.8, "upper_mark_eV": -7.5}, "Br 4p": {"electrons_per_atom": 5.7, "centre_eV": -1.6, "lower_mark_eV": -3.0, "upper_mark_eV": -0.3}}, "shares_within_0.3_eV_of_the_valence_band_top_percent": {"Br 4p": 98, "the rest": 2}, "shares_within_0.3_eV_of_the_conduction_band_bottom_percent": {"Br 4p": 18, "the rest": 82}, "shares_of_the_highest_filled_state_percent": {"Br 4p": 99, "the rest": 1}, "shares_of_the_lowest_empty_state_percent": {"Br 4p": 14, "the rest": 86}}, "structure": {"cell": {"a": 8.643, "c": 15.572}, "sites": [["K", "4a", 0, 0, 0.25], ["K", "8h", 0.1519, 0.6519, 0], ["Cd", "4b", 0, 0.5, 0.25], ["Br", "4c", 0, 0, 0], ["Br", "16l", 0.1631, 0.6631, 0.3552]], "relaxed_in": "r²SCAN+rVV10", "starting_structure": "a calculated one from the Alexandria database"}, "ground_state": {"method": "r²SCAN+rVV10", "program": "our DFT code", "energy_above_hull_meV_per_atom": 47, "magnetic_order": "none"}, "notes_on_the_results": {"notes": ["The highest energy at which K 3p holds most of the states is −11.98 eV, and the next band begins 4.15 eV above that.", "The rest of the states lies in shells that aren't named, such as most elements' outer s, or in no orbital, as between the atoms. At the conduction-band bottom it is so large that the named shells are a poor description. Most metals' empty p shells aren't projected on, so their neighbours' counts and shares take in part of that weight."]}, "run_times": {"this_property": ["Our DFT code, r²SCAN+rVV10 single point with density of states (18 atoms, 4×4×4 k-mesh, 8×8×8 k-mesh for the density of states): 50 s on 16 vCPUs (Intel Xeon)."]}}